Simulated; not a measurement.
{"material": "amorphous Al₅₈Hf₂₇Si₁₅ oxynitride with 50% N", "nominal_atomic_percent": {"Al": 24.49, "Hf": 11.4, "N": 28.89, "O": 28.89, "Si": 6.33}, "how_its_cells_were_made": "The learned potential PET-MAD-S 1.6 cooled 6 melts of about 98 atoms (starting temperature 4100 to 4400 K) at 89 to 97 K/ps, with its pressure corrected to DFT's, to 45% of their starting temperature, and then to 300 K in a few ps. VASP, in r²SCAN+rVV10 without spin, then relaxed each glass's atoms and volume at 0 K. Springs kept the hot anions from pairing. So fast a quench leaves more disorder than a real glass has, and the composition may really crystallise or unmix.", "cell": "Number 2 of 6. One cell's values scatter about the glass's.", "atoms_in_the_cell": {"Al": 24, "Hf": 11, "N": 28, "O": 28, "Si": 6}, "structure": {"method": "A learned potential's quench, last relaxed in r²SCAN+rVV10 by our DFT code.", "cubic_cell_side_angstrom": 10.435, "positions_angstrom": {"Al": [[7.28, 6.34, 2.21], [1.08, 5.86, 8.44], [9.43, 0.43, 6.71], [2.11, 5.25, 0.58], [1.05, 8.57, 9.12], [4.95, 5.2, 4.41], [0.96, 10.32, 1.36], [5.07, 2.08, 3.57], [5.63, 7.87, 3.41], [0.38, 2.67, 1.24], [8.5, 4.24, 1.25], [7.13, 4.39, 9.57], [4.27, 10.27, 8.92], [6.46, 1.62, 1.42], [2.74, 7.23, 3.33], [2.1, 5.55, 5.7], [10.39, 0.93, 9.21], [10.26, 7.72, 6.58], [10.37, 4.87, 3.02], [3.34, 2.2, 0.63], [6.58, 8.98, 0.5], [7.62, 1.36, 9.48], [4.94, 2.36, 8.73], [3.56, 0.37, 5.87]], "Hf": [[4.45, 5.29, 8.37], [3.36, 8.16, 6.94], [8.55, 2.02, 3.96], [9.56, 6.92, 0.33], [3.33, 7.96, 0.16], [1.82, 2.82, 8.04], [6.32, 10.05, 5.86], [3.31, 10.43, 2.86], [6.75, 6.84, 6.49], [4.93, 5.11, 1.08], [7.19, 3.37, 6.65]], "N": [[4.77, 0.52, 4.49], [3.3, 1.66, 9.19], [0.28, 2.69, 9.7], [1.31, 0.07, 3.36], [4.33, 3.48, 4.4], [6.95, 5.17, 0.86], [2.85, 8.83, 8.79], [7.39, 0.14, 0.79], [4.63, 9.98, 7.1], [7.84, 1.26, 5.9], [4.41, 6.36, 10.08], [6.38, 8.25, 4.99], [8.79, 0.15, 8.61], [9.14, 4.98, 9.96], [0.64, 4.96, 4.74], [3.04, 4.34, 6.83], [9.46, 3.24, 2.55], [1.55, 6.9, 6.93], [5.6, 6.06, 2.98], [10.19, 9.4, 5.77], [1.17, 6.89, 10.13], [9.11, 6.03, 2.18], [8.12, 2.98, 8.42], [0.08, 4.45, 7.55], [4.63, 1.49, 1.8], [9.88, 8.01, 8.4], [4.84, 6.87, 7.15], [5.32, 3.85, 9.62]], "O": [[9.09, 6.36, 6.15], [8.63, 0.22, 3.22], [6.78, 2.3, 3.11], [4.01, 8.5, 3.15], [9.76, 8.97, 1.37], [4.96, 9.24, 10.3], [7.38, 8.7, 7.38], [7.53, 2.67, 0.43], [0.91, 4.45, 1.56], [0.41, 1.35, 7.46], [2.86, 6.46, 1.76], [2.47, 9.48, 5.5], [9.91, 0.98, 1.09], [7.81, 8.13, 9.94], [3.4, 6.2, 4.65], [2.82, 1.9, 6.26], [6.37, 5.04, 5.49], [1.25, 7.84, 3.97], [5.2, 2.75, 6.94], [2.26, 4.71, 9.21], [5.94, 0.99, 9.05], [8.79, 3.75, 5.45], [6.79, 5.22, 7.97], [2.51, 9.4, 1.31], [1.86, 1.6, 1.36], [6.75, 8.1, 2.0], [3.31, 3.92, 1.04], [0.85, 10.09, 9.93]], "Si": [[9.61, 3.76, 8.89], [8.84, 10.3, 1.65], [1.0, 9.37, 4.58], [3.85, 3.16, 5.96], [8.46, 8.9, 8.6], [9.89, 4.89, 5.94]]}}, "density": {"method": "The volume that VASP's r²SCAN+rVV10 gave after the learned potential's quench.", "known_error": "It was 4% from the measured density (root mean square) in 45 oxide glasses and dense films.", "g_per_cm3": 5.29}, "thermal_conductivity": {"method": "Calculated by the harmonic theory of Allen and Feldman, in r²SCAN+rVV10 without spin, by our plane-wave PAW DFT code. That relaxed the cell's atoms again at its volume, to 0.003 eV/Å, and found its force constants by perturbation theory, at 500 eV and Γ. They were interpolated to 4×4×4 wavevectors, with the long-ranged forces of the Born charges. A mode's diffusivity sums its couplings to the others by the heat flux, and we gave that sum's delta function a Gaussian's standard deviation of 1.5 meV, which is four spacings of the lower half of the modes. The modes have Bose–Einstein statistics, and the structure is frozen at every temperature. Anharmonicity, the long free paths of sound waves, any electrons' heat and a film's interfaces are left out.", "known_error": "It usually reads low, and it failed its check on films. For about 55 bulk oxide glasses at room temperature, it gave a median 0.8 of the measured value, and 0.65 to 1.1 for eight in ten. About a quarter of those were measured as diffusivities, which we multiplied by our own heat capacities. For 19 oxide and nitride films the median was 0.8 too, but that range was 0.5 to 1.6, and it predicted the changes between one laboratory's films no better than assuming none. In–Zn and In–Ga–Zn oxides read 0.45 to 0.75, and no oxide of Hf or Zr could be checked. Other temperatures are nearly unchecked, and the cold values can be much lower still, as Si₃N₄'s was at 100 K.", "at_300_k_w_per_m_k": 0.903, "along_x_y_and_z_at_300_k_w_per_m_k": [0.888, 0.904, 0.918], "by_temperature_w_per_m_k": {"100 K": 0.337, "150 K": 0.534, "200 K": 0.692, "250 K": 0.813, "300 K": 0.903, "400 K": 1.02, "500 K": 1.09, "600 K": 1.14}}, "dielectric_response": {"method": "Perturbation theory in r²SCAN+rVV10 by our DFT code, on a shifted 2×2×2 mesh, with the ions' part from the harmonic modes at Γ. One soft mode can dominate that part in a cell.", "known_error": "These weren't themselves checked against measurements. In 356 oxide cells both constants were a median 2% above those of a method in VASP, whose static constant erred by about 25% against measured oxides. That one was 1.6 to 1.8 times too high for five of nine films with much La or Zr, and only 0.4 to 0.6 of the four highest measured constants, those of Nb₂O₅, SrTa₂O₆, LaLuO₃ and a bismuth borate.", "electronic_dielectric_constant": 4.18, "static_dielectric_constant": 14.7, "mean_born_charges_e": {"Al": 2.76, "Hf": 4.52, "N": -2.64, "O": -2.19, "Si": 3.22}}, "run_times": ["r²SCAN+rVV10 relaxation, perturbation theory with a field and Allen–Feldman sums in our DFT code (97 atoms): 500 s on 16 vCPUs (AMD EPYC)."]}